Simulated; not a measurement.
{"film": "amorphous In–Ga oxide (In:Ga = 3:1)", "defect": "none", "method": "Plane-wave PAW DFT in VASP 6.6.1, with the potentials In_d, Ga_d_GW, Zn, O and H, at 450 eV, in a periodic amorphous cell of about 72 metal atoms, made self-consistent at the one k-point (¼, ¼, ¼). Each run begins with a rough one in PBEsol, which in a charged cell gives a BRMIX warning, as it starts from neutral atoms. Every run is a single point at a structure that r²SCAN relaxed in our DFT code, in a cell that a learned potential had quenched. The O K edge is the absorption of X-rays by one O's 1s electron, in the dipole approximation, as the mean of three polarisations. The cell is made self-consistent, without spin, with a whole 1s electron or half of one taken from that O and from the cell, in the meta-GGA r²SCAN or LAK. With that density held, the empty levels are found at four special k-points. A line's energy is its level, plus the cost in total energy of the whole hole in the same functional, plus one constant for each method, which puts crystalline ZnO's highest peak at 537.6 eV, the median of seven published spectra, which span 1.1 eV. Lines are Gaussians, 1 eV wide at half height, and there are no vibrations or excitations of a second electron. Everything is for 528 to 548 eV. The edge is where the cross-section first reaches 0.25 Mb, the mean energy is weighted by it, and a peak is a maximum that stands out by 3% of the highest. An initial-state shift is the depth of r²SCAN's 1s level with no hole, less the mean in the perfect cell. The O were drawn at random. In, Ga and Zn count as bonded to O within 2.65, 2.35 and 2.5 Å, and to H within 2.45, 2.2 and 2.25, and H to O within 1.3.", "film's_making": "The film is modelled by 8 cubic, periodic and stoichiometric cells of 180 atoms, with no surface and no hydrogen of their own. A learned potential cooled each from a melt, at 10 K/ps from 1,900 to 700 K, at no pressure. r²SCAN relaxed the cells to zero pressure, though a cube keeps a shear stress of about 1 GPa, and aged them: it put a vacancy (neutral, and +2) or a proton at each O, or a hydride beside each metal atom, relaxed, undid that and relaxed again, and kept any form that was over 0.04 eV lower with no O–O or metal–metal bond. A wider search can still find lower ones. A sputtered or ALD film isn't made so, and its structure may differ.", "known_errors": "At three sites in r²SCAN with a whole hole, a 3×3×3 mesh in place of the four k-points changed the cross-section by 1% on average, and moved the edge and peaks by at most 0.1 eV, though a faint peak can come or go. No larger cell was tried, and no second code has repeated a spectrum.", "lab_check": "Six measured peaks of crystalline β-Ga₂O₃, In₂O₃ and Mg(OH)₂ were compared with our nearest ones. On the scale that we had fixed beforehand, from the highest peaks of ZnO and MgO, r²SCAN's with a whole hole were 1.0 eV off on average, or 30% of the peaks' spacing, which misses our bar of 15%. That matched different peaks of MgO, so after seeing the spectra we set the scale here on ZnO alone. On it the miss is 0.5 eV (15%) with a whole hole in either functional, which is no fresh test. Half a hole does as well on the oxides, but gives no separate first peak in the hydroxide. The heights weren't checked, and we found no measured spectrum of a film like these or of a defect.", "series": "O K edges: perfect cells of amorphous In–Ga oxide (In:Ga = 3:1)", "cell": {"name": "cell 4", "atoms": "In54 Ga18 O108", "side_Å": 13.26, "film's_density_g/cm³": 6.51}, "atoms": [{"O": "atom 150", "neighbours_(and_how_many_O_each_metal_has)": "In at 2.12 Å (5 O), In at 2.15 Å (5 O), In at 2.20 Å (5 O), In at 2.27 Å (6 O)", "initial-state_shift_in_r²SCAN_eV": 0.46, "cross-section_in_Mb_at_every_0.5_eV_from_528_eV": {"r²SCAN, whole hole": "0.00 0.00 0.00 0.00 0.00 0.01 0.04 0.14 0.39 0.80 1.14 1.09 0.80 0.62 0.60 0.67 0.76 0.72 0.68 0.69 0.70 0.75 0.76 0.65 0.54 0.49 0.47 0.43 0.38 0.31 0.26 0.24 0.22 0.24 0.28 0.31 0.33 0.34 0.36 0.38 0.41"}, "peaks_in_eV_(and_Mb)": {"r²SCAN, whole hole": "533.2 (1.17), 536.0 (0.77), 538.8 (0.77)", "r²SCAN, half a hole": "533.2 (1.13), 535.9 (0.91), 538.7 (0.98)", "LAK, whole hole": "533.1 (1.12), 535.9 (0.73), 538.8 (0.72)"}, "edge_eV": {"r²SCAN, whole hole": 531.76, "r²SCAN, half a hole": 531.62, "LAK, whole hole": 531.72}, "mean_energy_eV": {"r²SCAN, whole hole": 538.2, "r²SCAN, half a hole": 538.33, "LAK, whole hole": 538.19}}, {"O": "atom 152", "neighbours_(and_how_many_O_each_metal_has)": "Ga at 1.85 Å (5 O), Ga at 1.92 Å (5 O), In at 2.19 Å (6 O)", "initial-state_shift_in_r²SCAN_eV": -0.65, "cross-section_in_Mb_at_every_0.5_eV_from_528_eV": {"r²SCAN, whole hole": "0.00 0.00 0.00 0.00 0.01 0.02 0.06 0.11 0.18 0.28 0.48 0.71 0.93 1.10 1.16 0.98 0.74 0.62 0.61 0.64 0.73 0.79 0.73 0.65 0.61 0.58 0.54 0.47 0.42 0.36 0.34 0.35 0.37 0.39 0.41 0.44 0.48 0.47 0.41 0.37 0.36"}, "peaks_in_eV_(and_Mb)": {"r²SCAN, whole hole": "534.9 (1.17), 538.4 (0.79), 546.1 (0.48)", "r²SCAN, half a hole": "535.1 (1.23), 538.5 (0.94), 545.8 (0.55)", "LAK, whole hole": "534.8 (1.15), 538.4 (0.74), 546.1 (0.48)"}, "edge_eV": {"r²SCAN, whole hole": 532.37, "r²SCAN, half a hole": 532.37, "LAK, whole hole": 532.33}, "mean_energy_eV": {"r²SCAN, whole hole": 538.87, "r²SCAN, half a hole": 539.19, "LAK, whole hole": 538.85}}, {"O": "atom 157", "neighbours_(and_how_many_O_each_metal_has)": "Ga at 1.82 Å (4 O), In at 2.06 Å (5 O), In at 2.22 Å (6 O)", "initial-state_shift_in_r²SCAN_eV": 0.34, "cross-section_in_Mb_at_every_0.5_eV_from_528_eV": {"r²SCAN, whole hole": "0.00 0.00 0.00 0.00 0.00 0.02 0.06 0.13 0.29 0.56 0.85 1.02 1.04 0.97 0.78 0.63 0.64 0.67 0.56 0.52 0.57 0.61 0.58 0.53 0.51 0.52 0.52 0.57 0.58 0.49 0.44 0.42 0.40 0.43 0.43 0.38 0.33 0.32 0.33 0.31 0.31"}, "peaks_in_eV_(and_Mb)": {"r²SCAN, whole hole": "533.9 (1.04), 536.3 (0.67), 538.4 (0.61), 541.8 (0.59), 544.8 (0.44)", "r²SCAN, half a hole": "533.9 (1.03), 538.5 (0.70), 541.4 (0.74)", "LAK, whole hole": "533.7 (1.03), 536.3 (0.65), 538.5 (0.58), 541.9 (0.56)"}, "edge_eV": {"r²SCAN, whole hole": 531.9, "r²SCAN, half a hole": 531.71, "LAK, whole hole": 531.87}, "mean_energy_eV": {"r²SCAN, whole hole": 538.61, "r²SCAN, half a hole": 538.79, "LAK, whole hole": 538.58}}, {"O": "atom 163", "neighbours_(and_how_many_O_each_metal_has)": "In at 2.11 Å (6 O), In at 2.17 Å (6 O), In at 2.17 Å (6 O)", "initial-state_shift_in_r²SCAN_eV": -0.25, "cross-section_in_Mb_at_every_0.5_eV_from_528_eV": {"r²SCAN, whole hole": "0.00 0.00 0.00 0.00 0.01 0.04 0.12 0.26 0.47 0.77 1.06 1.10 0.86 0.61 0.51 0.50 0.55 0.64 0.68 0.76 0.87 0.89 0.76 0.63 0.59 0.56 0.52 0.48 0.39 0.31 0.26 0.24 0.24 0.25 0.26 0.27 0.28 0.30 0.32 0.32 0.30"}, "peaks_in_eV_(and_Mb)": {"r²SCAN, whole hole": "533.3 (1.13), 538.3 (0.90)", "r²SCAN, half a hole": "533.3 (1.13), 538.2 (1.05)", "LAK, whole hole": "533.3 (1.08), 538.3 (0.87)"}, "edge_eV": {"r²SCAN, whole hole": 531.48, "r²SCAN, half a hole": 531.36, "LAK, whole hole": 531.5}, "mean_energy_eV": {"r²SCAN, whole hole": 538.06, "r²SCAN, half a hole": 538.23, "LAK, whole hole": 538.07}}, {"O": "atom 80", "neighbours_(and_how_many_O_each_metal_has)": "Ga at 1.88 Å (4 O), In at 2.06 Å (6 O), In at 2.10 Å (5 O)", "initial-state_shift_in_r²SCAN_eV": 0.34, "cross-section_in_Mb_at_every_0.5_eV_from_528_eV": {"r²SCAN, whole hole": "0.00 0.00 0.00 0.00 0.00 0.01 0.04 0.11 0.27 0.55 0.82 0.99 1.02 0.93 0.81 0.72 0.68 0.73 0.82 0.80 0.66 0.56 0.54 0.53 0.49 0.45 0.41 0.41 0.41 0.36 0.34 0.34 0.35 0.38 0.40 0.39 0.39 0.40 0.39 0.39 0.40"}, "peaks_in_eV_(and_Mb)": {"r²SCAN, whole hole": "533.8 (1.04), 537.2 (0.83)", "r²SCAN, half a hole": "534.1 (1.07), 537.1 (1.01), 544.7 (0.47)", "LAK, whole hole": "533.8 (1.02), 537.1 (0.79)"}, "edge_eV": {"r²SCAN, whole hole": 531.96, "r²SCAN, half a hole": 531.91, "LAK, whole hole": 531.92}, "mean_energy_eV": {"r²SCAN, whole hole": 538.54, "r²SCAN, half a hole": 538.76, "LAK, whole hole": 538.49}}, {"O": "atom 115", "neighbours_(and_how_many_O_each_metal_has)": "Ga at 1.82 Å (4 O), Ga at 1.91 Å (5 O), In at 2.15 Å (6 O)", "initial-state_shift_in_r²SCAN_eV": -0.52, "cross-section_in_Mb_at_every_0.5_eV_from_528_eV": {"r²SCAN, whole hole": "0.00 0.00 0.00 0.00 0.00 0.02 0.04 0.09 0.16 0.27 0.43 0.67 0.98 1.13 0.94 0.78 0.72 0.66 0.76 0.90 0.89 0.75 0.66 0.67 0.67 0.65 0.62 0.55 0.51 0.47 0.43 0.42 0.38 0.32 0.30 0.30 0.31 0.32 0.31 0.30 0.31"}, "peaks_in_eV_(and_Mb)": {"r²SCAN, whole hole": "534.4 (1.13), 537.7 (0.92)", "r²SCAN, half a hole": "534.8 (1.02), 537.7 (1.06), 540.5 (0.88)", "LAK, whole hole": "534.4 (1.11), 537.8 (0.89)"}, "edge_eV": {"r²SCAN, whole hole": 532.43, "r²SCAN, half a hole": 532.55, "LAK, whole hole": 532.44}, "mean_energy_eV": {"r²SCAN, whole hole": 538.74, "r²SCAN, half a hole": 539.15, "LAK, whole hole": 538.7}}, {"O": "atom 130", "neighbours_(and_how_many_O_each_metal_has)": "Ga at 1.94 Å (6 O), In at 2.06 Å (6 O), In at 2.12 Å (6 O)", "initial-state_shift_in_r²SCAN_eV": -0.39, "cross-section_in_Mb_at_every_0.5_eV_from_528_eV": {"r²SCAN, whole hole": "0.00 0.00 0.00 0.00 0.02 0.05 0.13 0.25 0.44 0.63 0.77 0.84 0.76 0.63 0.66 0.72 0.65 0.61 0.67 0.77 0.77 0.71 0.64 0.64 0.65 0.65 0.58 0.48 0.43 0.42 0.43 0.45 0.44 0.41 0.39 0.34 0.31 0.29 0.30 0.31 0.34"}, "peaks_in_eV_(and_Mb)": {"r²SCAN, whole hole": "533.5 (0.85), 535.4 (0.72), 537.7 (0.78), 540.3 (0.66), 543.6 (0.45)", "r²SCAN, half a hole": "533.6 (0.79), 535.1 (0.84), 537.9 (0.88), 540.2 (0.91), 543.3 (0.59)", "LAK, whole hole": "533.6 (0.82), 535.4 (0.74), 537.6 (0.74), 540.4 (0.63)"}, "edge_eV": {"r²SCAN, whole hole": 531.49, "r²SCAN, half a hole": 531.38, "LAK, whole hole": 531.48}, "mean_energy_eV": {"r²SCAN, whole hole": 538.56, "r²SCAN, half a hole": 538.81, "LAK, whole hole": 538.56}}, {"O": "atom 84", "neighbours_(and_how_many_O_each_metal_has)": "In at 2.07 Å (6 O), In at 2.07 Å (5 O), In at 2.11 Å (6 O)", "initial-state_shift_in_r²SCAN_eV": -0.28, "cross-section_in_Mb_at_every_0.5_eV_from_528_eV": {"r²SCAN, whole hole": "0.00 0.00 0.00 0.00 0.01 0.04 0.11 0.23 0.45 0.74 0.95 1.07 0.97 0.73 0.61 0.58 0.57 0.55 0.60 0.66 0.73 0.77 0.70 0.59 0.52 0.48 0.46 0.38 0.31 0.28 0.28 0.30 0.33 0.32 0.32 0.35 0.37 0.36 0.37 0.37 0.37"}, "peaks_in_eV_(and_Mb)": {"r²SCAN, whole hole": "533.6 (1.08), 538.5 (0.77)", "r²SCAN, half a hole": "533.8 (1.18), 538.4 (0.94)", "LAK, whole hole": "533.5 (1.04), 538.4 (0.71)"}, "edge_eV": {"r²SCAN, whole hole": 531.57, "r²SCAN, half a hole": 531.45, "LAK, whole hole": 531.55}, "mean_energy_eV": {"r²SCAN, whole hole": 538.26, "r²SCAN, half a hole": 538.4, "LAK, whole hole": 538.24}}], "mean_spectrum_of_those_atoms": {"cross-section_in_Mb_at_every_0.5_eV_from_528_eV": {"r²SCAN, whole hole": "0.00 0.00 0.00 0.00 0.01 0.03 0.07 0.17 0.33 0.58 0.81 0.94 0.92 0.84 0.76 0.70 0.66 0.65 0.67 0.72 0.74 0.73 0.67 0.61 0.57 0.55 0.52 0.47 0.43 0.38 0.35 0.35 0.34 0.34 0.35 0.35 0.35 0.35 0.35 0.34 0.35", "r²SCAN, half a hole": "0.00 0.00 0.00 0.01 0.02 0.06 0.11 0.20 0.35 0.54 0.74 0.88 0.92 0.89 0.86 0.82 0.77 0.76 0.80 0.85 0.88 0.88 0.83 0.77 0.75 0.74 0.69 0.61 0.52 0.47 0.44 0.42 0.41 0.41 0.41 0.40 0.40 0.40 0.39 0.39 0.39", "LAK, whole hole": "0.00 0.00 0.00 0.00 0.01 0.03 0.08 0.17 0.34 0.58 0.80 0.92 0.91 0.84 0.77 0.70 0.65 0.62 0.65 0.68 0.70 0.69 0.64 0.59 0.54 0.52 0.49 0.46 0.42 0.38 0.35 0.34 0.34 0.34 0.34 0.34 0.35 0.35 0.34 0.34 0.35"}, "peaks_in_eV_(and_Mb)": {"r²SCAN, whole hole": "533.6 (0.95), 538.1 (0.74)", "r²SCAN, half a hole": "534.0 (0.92), 538.1 (0.89)", "LAK, whole hole": "533.7 (0.93), 538.1 (0.70)"}, "edge_eV": {"r²SCAN, whole hole": 531.79, "r²SCAN, half a hole": 531.69, "LAK, whole hole": 531.77}, "mean_energy_eV": {"r²SCAN, whole hole": 538.48, "r²SCAN, half a hole": 538.71, "LAK, whole hole": 538.47}}, "run_times": ["r²SCAN ground state, with core levels and field gradients, in VASP (180 atoms): 552 s on 16 vCPUs (AMD EPYC).", "r²SCAN single point with a core hole, and its absorption at that density, in VASP, 8 runs (180 atoms): 1,514 to 4,308 s each on 16 vCPUs (AMD EPYC, Intel Xeon).", "r²SCAN single point with half a core hole, and its absorption at that density, in VASP, 8 runs (180 atoms): 1,065 to 3,044 s each on 16 vCPUs (AMD EPYC, Intel Xeon).", "LAK single point with a core hole, and its absorption at that density, in VASP, 8 runs (180 atoms): 1,547 to 3,416 s each on 16 vCPUs (AMD EPYC, Intel Xeon).", "LAK ground state, with core levels and field gradients, in VASP (180 atoms): 952 s on 16 vCPUs (AMD EPYC)."]}